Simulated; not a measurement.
{"formula": "LaY5N6", "space_group": "C2/m", "property": "elastic stiffness", "method": {"name": "r²SCAN, from the stresses under strains of about 1% with the atoms relaxed, at 0 K", "program": "dft", "known_error": "In our tests of r²SCAN on semiconductors and insulators without moments, the bulk modulus was typically 6% from the measured one (167 crystals), and the shear modulus 4%, mostly too high (57)."}, "notes": ["The constants are the independent ones, in Voigt's notation, with x along a and y in the plane of a and b.", "The first three moduli are a polycrystal's, as Hill's means of Reuss's and Voigt's bounds, and they give the sound speeds and the Debye temperature. The hydrostatic bulk modulus is a single crystal's, in the limit of zero pressure. The minimum conductivity is Cahill's estimate of what vibrations alone would carry in the same solid fully disordered, at high temperature, and isn't the crystal's.", "An elastically stable crystal can still have unstable vibrations."], "values": {"bulk_modulus_GPa": 161, "shear_modulus_GPa": 113, "young_modulus_GPa": 274, "poisson_ratio": 0.22, "elastically_stable": true, "elastic_constants_GPa": {"C11": 314, "C12": 86.5, "C13": 83.0, "C22": 312, "C23": 82.9, "C33": 316, "C44": 111, "C55": 112, "C66": 112, "C15": 1.9, "C25": -3.4, "C35": -0.7, "C46": -2.4}, "density_g_per_cm3": 6.02, "hydrostatic_bulk_modulus_GPa": 161, "bulk_modulus_bounds_GPa": [161, 161], "shear_modulus_bounds_GPa": [113, 113], "universal_anisotropy_index": 0.0, "bulk_over_shear_modulus": 1.42, "young_moduli_along_x_y_z_GPa": [277, 276, 281], "linear_compressibilities_along_x_y_z_per_TPa": [2.06, 2.08, 2.08], "longitudinal_sound_speed_km_per_s": 7.19, "transverse_sound_speed_km_per_s": 4.33, "mean_sound_speed_km_per_s": 4.79, "debye_temperature_K": 574, "minimum_lattice_thermal_conductivity_W_per_m_K": 1.4}, "structure": {"cell": {"a": 6.088, "b": 10.545, "c": 6.08, "beta": 109.48}, "sites": [["La", "2a", 0, 0, 0], ["Y", "2d", 0, 0.5, 0.5], ["Y", "4g", 0, 0.3336, 0], ["Y", "4h", 0, 0.1687, 0.5], ["N", "4i", 0.2591, 0, 0.7449], ["N", "8j", 0.243, 0.328, 0.7453]], "relaxed_in": "r²SCAN", "starting_structure": "a calculated one from the Alexandria database"}, "ground_state": {"method": "r²SCAN", "program": "dft", "energy_above_hull_meV_per_atom": 35, "magnetic_order": "none"}, "notes_on_the_results": {"notes": ["The remaining notes are on the crystal's structure and ground state.", "At its size, the gap in r²SCAN is typically 20 to 40% too narrow, by our tests, and can be under half the real one."]}, "run_times": {"this_property": ["r²SCAN relaxation in a fixed cell for the elastic constants, 8 runs (12 atoms, 288 k-points): from 13 s (3 steps) to 25 s (4 steps) on 16 vCPUs (AMD EPYC), summing to 2.5 min."]}}